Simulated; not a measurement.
{"formula": "C2H7O2N3", "space_group": "P-1", "property": "orbital make-up of the electronic states", "method": {"name": "r²SCAN+rVV10, with Löwdin's projections of the states", "program": "our DFT code", "known_error": "In our tests on 61 crystals, our DFT code and VASP agreed within 0.05 eV on a centre and 1 point on a share nine times in ten, but another choice of orbitals often changes a share by 10 to 60% of itself, and typically moves a centre by 0.1 eV, or by 0.3 for an early metal's d and 0.7 for a metal's p."}, "notes": ["Our DFT code projects the states on free atoms' orbitals, made orthogonal by Löwdin's method, and our own script averages over energy, so counts and shares are approximate.", "A shell's centre is the mean energy of the middle 80% of its filled states, over all its element's atoms, and its marks are the means around their 10% and 90% points. Its count includes its share of the bonds, so a formally empty shell has one too.", "Energies are from the valence-band top, and states are counted down to −12 eV. A shell may have gaps between its marks, so its centre is a mean and needn't be a level. Weight in a distant band can pull a mark far out, and the centre too.", "The shares of the highest filled and the lowest empty state are means over any states that are degenerate with them. Those within 0.3 eV can differ, since a flatter band nearby can outweigh that state.", "The rest of the states lies in shells that aren't named, such as most elements' outer s, or in no orbital, as between the atoms.", "The remaining notes are on the crystal's structure and ground state.", "In a crystal of molecules, the gap in r²SCAN+rVV10 was typically 35 to 45% narrower than by G₀W₀ in our tests."], "caution": "Some of these results are doubtful; see the notes after them.", "values": {"filled_shells": {"C 2p": {"electrons_per_atom": 2.9, "centre_eV": -5.3, "lower_mark_eV": -8.9, "upper_mark_eV": -3.0}, "H 1s": {"electrons_per_atom": 0.6, "centre_eV": -6.03, "lower_mark_eV": -10.0, "upper_mark_eV": -2.5}, "O 2p": {"electrons_per_atom": 4.6, "centre_eV": -2.76, "lower_mark_eV": -8.0, "upper_mark_eV": -0.4}, "N 2p": {"electrons_per_atom": 3.1, "centre_eV": -5.86, "lower_mark_eV": -9.2, "upper_mark_eV": -0.7}}, "shares_within_0.3_eV_of_the_valence_band_top_percent": {"O 2p": 44, "N 2p": 43, "H 1s": 7, "C 2p": 4, "the rest": 2}, "shares_within_0.3_eV_of_the_conduction_band_bottom_percent": {"N 2p": 58, "O 2p": 29, "H 1s": 6, "C 2p": 1, "the rest": 6}, "shares_of_the_highest_filled_state_percent": {"N 2p": 51, "O 2p": 33, "H 1s": 9, "C 2p": 6, "the rest": 1}, "shares_of_the_lowest_empty_state_percent": {"N 2p": 57, "O 2p": 27, "H 1s": 8, "C 2p": 1, "the rest": 7}}, "structure": {"cell": {"a": 4.235, "b": 6.258, "c": 8.407, "alpha": 106.53, "beta": 93.26, "gamma": 95.53}, "sites": [["C", "2i", 0.0546, 0.3334, 0.3093], ["C", "2i", 0.0997, 0.8782, 0.6607], ["H", "2i", 0.0077, 0.7803, 0.9493], ["H", "2i", 0.0764, 0.0077, 0.3476], ["H", "2i", 0.1117, 0.5422, 0.6844], ["H", "2i", 0.2006, 0.8342, 0.5399], ["H", "2i", 0.2557, 0.408, 0.4014], ["H", "2i", 0.2672, 0.4382, 0.1238], ["H", "2i", 0.3527, 0.1801, 0.1313], ["O", "2i", 0.3108, 0.7133, 0.098], ["O", "2i", 0.3968, 0.2602, 0.6724], ["N", "2i", 0.1765, 0.2871, 0.1421], ["N", "2i", 0.3446, 0.9854, 0.7954], ["N", "2i", 0.4719, 0.1767, 0.7868]], "relaxed_in": "r²SCAN+rVV10", "starting_structure": "a measured one from the Crystallography Open Database"}, "ground_state": {"method": "r²SCAN+rVV10", "program": "our DFT code", "energy_above_hull_meV_per_atom": 371, "magnetic_order": "none"}, "notes_on_the_results": {"notes": ["What a shell has below the lowest energy that is counted, as in the 2s bands of N, O and F, is left out, so its count can be short. That limit may run through a band here, so the marks and centres of H 1s may depend on it.", "The remaining notes are on the crystal's structure and ground state.", "Its volume ends 5% smaller than in the measured structure from which it began. The calculation leaves out thermal and zero-point expansion."]}, "run_times": {"this_property": ["Our DFT code, r²SCAN+rVV10 single point with density of states (28 atoms, 90 k-points, 910-point k-mesh for the density of states): 36 s on 16 vCPUs (AMD EPYC)."]}}